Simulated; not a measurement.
{"formula": "Co2Si", "space_group": "Pnma", "property": "relaxed structure and ground state", "method": {"name": "PBE+D3", "program": "dft", "in_general": "The crystal is relaxed with density functional theory in a plane-wave PAW code, using PBE+D3, with spin. That is PBE, a GGA functional, with the D3(BJ) correction for dispersion forces. DFT starts from a learned potential's guess (PET-MAD or PET-OMat) where that lies near the starting structure, and from the starting structure too where the guess goes far. A few collinear magnetic orders are tried wherever a moment survives, and the relaxation keeps the starting symmetry unless such an order lowers it. All this is at 0 K, for perfectly ordered crystals, without zero-point energy, spin–orbit coupling or a Hubbard U."}, "structure": {"cell": {"a": 4.813, "b": 3.674, "c": 6.977}, "sites": [["Co", "4c", 0.0382, 0.25, 0.2186], ["Co", "4c", 0.1733, 0.25, 0.5652], ["Si", "4c", 0.1996, 0.25, 0.895]], "relaxed_in": "PBE+D3", "starting_structure": "a measured one from the Crystallography Open Database", "before_relaxation": {"space_group": "Pnma", "cell": {"a": 4.918, "b": 3.738, "c": 7.109}, "sites": [["Co", "4c", 0.038, 0.25, 0.218], ["Co", "4c", 0.174, 0.25, 0.562], ["Si", "4c", 0.202, 0.25, 0.889]]}}, "values": {"volume_Å3_per_atom": 10.28, "density_g_per_cm3": 7.86, "formation_energy_eV_per_atom": -0.543, "band_gap_eV": 0.0, "magnetic_order": "ferromagnetic", "net_spin_moment_μB_per_formula_unit": 0.46, "largest_atomic_spin_moment_μB": 0.33}, "measured": ["Measured at an unlisted temperature: a = 4.918 Å, b = 3.738 Å and c = 7.109 Å (Wyckoff, Crystal Structures, volume 1, 1963; COD 9009209). The relaxed volume is 5.6% smaller. In the measured cell, the relaxed fractional coordinates put every atom within 0.05 Å of its measured place."], "notes_on_the_results": {"notes": ["Relaxed Co₂Si: space group Pnma, 12 atoms in the primitive cell, 10.28 Å³ per atom, 7.86 g/cm³", "Neighbours: Co1 has 5 Si (2 at 2.30, 1 at 2.39 and 2 at 2.55 Å) and 8 Co at 2.45 to 2.65 Å. Co2 has 5 Si (2 at 2.27, 2 at 2.30 and 1 at 2.55 Å) and 8 Co at 2.50 to 2.65 Å. Si has 10 Co at 2.27 to 2.55 Å. The shortest Si–Si distance is 3.04 Å.", "Formation energy: −0.543 eV per atom, from ferromagnetic hcp Co (space group P6_3/mmc) and Si (space group Fd-3m).", "Magnetism: undecided, since the lowest states are too close to rank with confidence. One has no moments, and the results here are for another, which is ferromagnetic, with a net moment of 0.46 μB per formula unit (μ₀M = 0.173 T). The moments within atomic spheres, whose radii are about 0.4 of each atom's shortest bond and so grow with it, are Co1 0.33, Co2 0.19 μB. DFT often gives a metal weak moments that the real one lacks, so these may not be real.", "This is the lowest state found from seven collinear starts. On the structure relaxed from parallel spins, rougher runs with fewer k-points give the states these energies in meV per Co: parallel, 0; no moments, +4.0. With each relaxed and with the full k-points, the best other state lies 3.9 meV per Co higher.", "Band gap (PBE+D3): none, so it is a metal. The density of states at the Fermi level, averaged over about 0.1 eV, is 0.82 per eV per atom. Its spin polarisation is 21%, in favour of the majority spin."]}, "run_times": {"this_calculation": ["PBE+D3 single point, 5 runs (12 atoms): from 6 s (280 k-points, light settings) to 12 s (700 k-points) on 4 vCPUs (AMD EPYC), summing to 46 s.", "PBE+D3 single point (12 atoms, 700 k-points, spin-polarised): 17 s on 16 vCPUs (Intel Xeon).", "PBE+D3 relaxation, 3 runs (12 atoms): from 12 s (700 k-points, 6 steps) to 20 s (320 k-points, spin-polarised, 5 steps) on 16 vCPUs, summing to 51 s.", "PBE+D3 single point, 4 runs (12 atoms, 280 k-points, spin-polarised, light settings): 93 s to 2.2 min each on 4 vCPUs (AMD EPYC), summing to 7.7 min.", "PBE+D3 single point, 4 runs (12 atoms, 280 k-points, spin-polarised, light settings): 56 to 92 s each on 16 vCPUs, summing to 4.7 min.", "PBE+D3 single point with band energies (12 atoms, 700 k-points, bands at 310 k-points, spin-polarised): 26 s on 16 vCPUs (AMD EPYC).", "s-dftd3, D3 dispersion energies at several volumes (12 atoms): 1 s on 4 vCPUs (AMD EPYC).", "Together these used 2.2 vCPU-hours."]}}